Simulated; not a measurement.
{"material": "amorphous As₄₄Se₅₆", "family": "infrared chalcogenide glasses", "design": {"base": "As", "second": "Se", "second_percent": 56, "third": null, "third_percent": 0, "fourth": null, "fourth_percent": 0}, "nominal_atomic_percent": {"As": 44.0, "Se": 56.0}, "method": "One cell of this glass, which learned potentials quenched from the melt and DFT then relaxed. One cell's values scatter about the glass's. The melts were cooled under a load, which was chosen to bring six trial glasses near their measured densities. So fast a quench leaves more disorder than a real glass has, and the composition may really crystallise or unmix. VASP then calculated the cells in r²SCAN+rVV10 at one k-point, without spin. A cell counts as relaxed if no force is over 0.15 eV/Å. A learned potential proposes how the ions follow a strain or a field, and directions in which it slides are pinned. That can leave one cell's modulus a fifth too high. The moduli are Voigt's averages, an upper bound. Neighbours are counted within 0.4 Å of the sum of their covalent radii but not across four-membered rings, and their means are over the atoms. The mean bond length averages each kind of bond's median. The formation energy is from the elements' crystals and molecules, whose runs had their own cutoff and k-meshes, with no correction. The electrons' responses are plain r²SCAN's. The spectrum is of independent electrons on a finer mesh, with the empty bands raised by HSE06's shift. Tauc's line is fitted where α is 100,000 to 400,000 per cm. The index is at 1550 nm, from that spectrum alone. The index leaves out the defects' absorption, below the Tauc gap or under 0.25 eV in r²SCAN. A nearly gapless cell's index can be a fifth from the others'.", "check_against_measurements": {"summary": "Against measurements on chalcogenide films and glasses, this method's mean error, and its root-mean-square error in a change, were: density 3% low and 4% (32 cases, and 1 with no value); Young's modulus 14% low and 20% (32 cases); index 7% high and 11% (18 cases); dielectric constant κ 4% high and 24% (8 cases, and 2 with no value); Tauc gap 22% low and 29% (27 cases). Over amorphous materials of all sorts, they were 1% high and 2% for 50 bond lengths, and 1% high and 13% for 53 coordination numbers. Between like materials the Tauc gap did no better than predicting no change. There were too few cases to judge dielectric constant κ. No formation energy or thermal conductivity was compared.", "properties": {"density": {"bar": "met", "least_change_taken_as_resolved": "10%"}, "Young's modulus": {"bar": "missed, with an error in a change of 20%, against a bar of 13% and 44% for predicting no change", "least_change_taken_as_resolved": "22%"}, "refractive index": {"bar": "missed, with an error in a change of 11%, against a bar of 3.5% and 22% for predicting no change", "least_change_taken_as_resolved": "13%"}, "mean bond length": {"bar": "missed, with an error in a change of 2.7% among films, against a bar of 2% and 22% for predicting no change", "least_change_taken_as_resolved": "4%"}, "mean coordination number": {"bar": "missed, with an error in a change of 13% (15% among films), against a bar of 10% and 69% for predicting no change", "least_change_taken_as_resolved": "17%"}}, "failed": {"Tauc gap, between like materials": "an error in a change of 29%, against a bar of 9% and 24% for predicting no change"}}, "atoms_in_the_cell": {"As": 44, "Se": 56}, "density_g_per_cm3": 4.436, "youngs_modulus_gpa": 15.377, "mean_coordination": 2.44, "mean_bond_length_angstrom": 2.427, "formation_energy_ev_per_atom": -0.043, "static_dielectric_constant": 11.223, "refractive_index": 2.862, "tauc_gap_ev": 1.507, "bulk_modulus_gpa": 12.896, "shear_modulus_gpa": 5.908, "electronic_dielectric_constant": 7.792, "hse06_gap_between_levels_at_gamma_ev": 1.725, "failures": [], "structure_from_the_learned_potential": {"cubic_cell_side_angstrom": 14.154, "positions_angstrom": {"As": [[10.589, 5.48, 6.883], [6.653, 12.079, 3.105], [13.748, 6.67, 13.914], [4.492, 6.663, 9.06], [13.837, 4.848, 7.929], [13.185, 8.868, 10.688], [14.084, 14.118, 2.204], [9.713, 10.001, 12.199], [4.243, 0.621, 11.526], [10.125, 10.994, 3.917], [0.462, 8.25, 3.614], [10.628, 6.392, 12.541], [6.302, 12.308, 9.724], [3.065, 10.466, 13.964], [7.395, 4.524, 8.656], [7.24, 9.123, 9.522], [7.225, 5.426, 14.091], [3.436, 5.708, 11.893], [8.505, 14.117, 0.779], [13.844, 11.58, 4.926], [8.214, 1.941, 11.411], [1.206, 1.883, 8.03], [5.96, 9.831, 12.565], [10.254, 3.046, 7.06], [8.538, 7.977, 2.472], [1.414, 2.466, 12.737], [1.047, 7.488, 10.289], [11.494, 7.882, 5.204], [10.951, 1.219, 3.216], [4.791, 0.989, 9.107], [5.154, 1.989, 4.978], [6.405, 0.195, 2.161], [0.831, 8.913, 7.181], [11.651, 1.374, 10.048], [4.755, 7.084, 2.931], [4.677, 3.101, 0.027], [12.279, 12.178, 11.729], [12.515, 3.412, 0.426], [8.328, 6.404, 7.314], [12.28, 0.103, 6.796], [2.136, 5.325, 5.148], [5.972, 5.114, 3.82], [4.754, 12.212, 4.723], [2.889, 12.365, 1.413]], "Se": [[13.491, 1.471, 13.394], [14.117, 5.981, 4.301], [4.428, 12.925, 8.276], [13.956, 3.013, 6.346], [9.114, 10.219, 1.811], [9.152, 7.689, 9.192], [14.143, 13.997, 8.342], [4.207, 11.438, 12.05], [2.773, 1.673, 0.414], [10.649, 3.51, 9.388], [11.9, 11.929, 6.395], [7.857, 2.879, 6.971], [4.801, 2.964, 11.708], [11.381, 10.981, 13.64], [12.291, 8.768, 3.123], [0.404, 4.617, 0.771], [10.588, 11.228, 10.306], [12.816, 8.721, 8.32], [11.48, 6.835, 0.625], [7.785, 11.452, 12.642], [1.266, 11.242, 6.697], [9.212, 4.437, 13.12], [3.735, 5.356, 0.085], [1.862, 0.617, 11.13], [1.881, 5.793, 7.502], [0.515, 11.997, 1.273], [3.702, 0.215, 4.313], [10.515, 5.786, 4.505], [7.739, 11.109, 8.212], [1.117, 8.096, 1.353], [7.06, 1.034, 13.296], [0.397, 13.84, 4.621], [6.534, 8.411, 3.86], [0.374, 3.384, 9.73], [12.695, 2.813, 2.828], [2.34, 7.825, 12.285], [7.2, 0.422, 9.299], [11.816, 13.381, 2.115], [7.866, 7.759, 0.122], [5.149, 9.69, 0.684], [7.741, 4.794, 2.236], [5.731, 8.358, 7.853], [0.096, 10.97, 11.069], [2.239, 9.185, 9.085], [3.488, 7.343, 4.99], [10.535, 14.083, 8.499], [5.677, 6.464, 11.183], [12.496, 5.2, 11.766], [7.262, 1.497, 3.968], [8.422, 12.553, 4.665], [4.281, 3.473, 3.246], [9.605, 2.001, 1.396], [3.206, 10.97, 3.361], [10.197, 0.788, 11.913], [5.116, 4.626, 7.934], [9.456, 9.202, 5.403]]}}, "structure_relaxed_by_dft": {"cubic_cell_side_angstrom": 14.243, "positions_angstrom": {"As": [[10.624, 5.651, 6.988], [6.791, 12.067, 3.011], [13.447, 6.736, 13.77], [4.474, 6.691, 9.205], [13.956, 4.886, 7.831], [13.137, 9.06, 10.657], [0.033, 13.982, 2.119], [9.562, 10.236, 12.37], [4.337, 0.695, 11.566], [10.367, 10.931, 3.627], [0.762, 8.291, 3.607], [10.288, 6.373, 12.479], [6.277, 12.328, 9.631], [2.945, 10.361, 14.042], [7.449, 4.704, 8.707], [7.275, 9.254, 9.467], [7.165, 5.312, 0.056], [3.396, 5.753, 11.965], [8.655, 0.119, 0.979], [13.814, 11.714, 5.004], [8.44, 2.328, 11.807], [1.282, 1.945, 8.206], [6.0, 10.025, 12.583], [10.326, 3.206, 7.31], [8.619, 7.898, 2.535], [1.502, 2.549, 12.833], [0.926, 7.643, 10.293], [11.805, 7.791, 4.961], [11.364, 1.059, 3.291], [4.862, 0.98, 9.128], [5.078, 1.887, 5.039], [6.456, 0.145, 2.228], [0.828, 9.102, 7.198], [11.732, 1.51, 10.238], [4.808, 7.061, 2.997], [4.706, 3.148, 0.044], [12.195, 12.36, 11.731], [12.597, 3.301, 0.475], [8.304, 6.538, 7.229], [12.337, 0.195, 6.964], [2.288, 5.333, 5.313], [5.931, 5.038, 3.897], [4.996, 12.221, 4.775], [2.942, 12.156, 1.538]], "Se": [[13.669, 1.507, 13.405], [0.264, 5.95, 4.203], [4.278, 13.008, 8.387], [0.043, 3.021, 6.336], [9.239, 10.085, 1.653], [9.18, 7.824, 9.07], [0.0, 14.18, 8.467], [4.171, 11.528, 12.21], [2.804, 1.698, 0.418], [10.633, 3.654, 9.654], [11.884, 12.137, 6.462], [7.942, 2.968, 7.131], [4.914, 3.031, 11.822], [11.466, 11.01, 13.63], [12.621, 8.481, 2.83], [0.189, 4.846, 0.65], [10.364, 11.467, 10.429], [12.847, 8.835, 8.298], [11.159, 6.958, 0.388], [7.738, 11.703, 13.044], [1.193, 11.455, 6.747], [9.295, 4.242, 13.418], [3.714, 5.4, 0.069], [1.939, 0.773, 11.165], [1.846, 6.037, 7.586], [0.571, 11.729, 1.568], [3.722, 0.009, 4.359], [10.698, 5.663, 4.579], [7.642, 11.179, 8.021], [1.719, 8.097, 1.533], [7.242, 1.294, 13.621], [0.223, 13.978, 4.577], [6.65, 8.355, 3.91], [0.324, 3.536, 9.76], [13.058, 2.712, 2.791], [2.138, 7.784, 12.364], [7.195, 0.313, 9.339], [11.943, 13.484, 1.785], [7.794, 7.629, 0.133], [4.975, 9.258, 0.407], [7.728, 4.707, 2.325], [5.697, 8.348, 7.926], [14.152, 11.211, 10.92], [2.193, 9.338, 9.149], [3.591, 7.401, 5.078], [10.591, 0.082, 8.688], [5.622, 6.652, 11.329], [12.463, 5.545, 11.829], [7.221, 1.354, 4.165], [8.722, 12.555, 4.389], [4.257, 3.411, 3.266], [9.725, 2.081, 1.875], [3.474, 10.856, 3.499], [10.347, 0.98, 12.177], [5.127, 4.642, 8.088], [9.711, 9.089, 5.075]]}}, "run_times": ["melt and quench on a learned NEP in LAMMPS, and an anneal on PET-MAD-S 1.6, 6 runs (100 atoms): 860 to 1,856 s each on 4 vCPUs (AMD EPYC).", "r²SCAN+rVV10 relaxation in VASP, 6 runs (100 atoms): 531 to 1,775 s each on 16 vCPUs (AMD EPYC, Intel Xeon).", "r²SCAN response to a field in VASP, with no result: 99 s on 16 vCPUs (AMD EPYC).", "r²SCAN+rVV10 elastic constants in VASP, 6 runs (100 atoms): 519 to 1,074 s each on 16 vCPUs (AMD EPYC, Intel Xeon).", "HSE06 levels in VASP, 4 runs (100 atoms): 173 to 224 s each on 16 vCPUs (AMD EPYC, Intel Xeon).", "r²SCAN optical spectrum in VASP, 4 runs (100 atoms): 386 to 587 s each on 16 vCPUs (AMD EPYC, Intel Xeon).", "r²SCAN response to a field in VASP, 3 runs (100 atoms): 964 to 2,015 s each on 16 vCPUs (AMD EPYC, Intel Xeon).", "r²SCAN+rVV10 force constants in VASP, 3 runs (100 atoms): 445 to 616 s each on 16 vCPUs (AMD EPYC)."]}